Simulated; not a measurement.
{"formula": "V2C", "space_group": "P-3m1", "property": "dilute substitutional solute", "of": {"solute": "Te"}, "method": {"name": "r²SCAN supercell, relaxed in a fixed cell and corrected for its strain", "program": "dft", "known_error": "In pure non-magnetic metals, plain r²SCAN missed 22 measured heats of solution by 0.13 eV on average and up to 0.5, 32 changes of volume by 0.6 Å³ and up to 3.8, with transition metals' the worst, and 18 bindings with a vacancy by 0.07 eV and up to 0.2, and all three heats at saturation were 0.3 to 0.7 eV too high; no compound was checked."}, "notes": ["One atom of Te took the place of one of V or C in a supercell of 72 atoms that repeats every 10.0 Å, and the atoms were relaxed in the fixed cell. Each of two unlike sites was calculated.", "The remaining notes are on the crystal's structure and ground state.", "A real form can lie above another if it is made at high pressure or temperature. DFT can also misrank two forms, as r²SCAN puts rutile above anatase, and hcp Co above bcc."], "caution": "The crystal's structure or ground state is in some doubt; see the notes after the results.", "structure": {"cell": {"a": 2.877, "c": 4.502}, "sites": [["V", "2d", "1/3", "2/3", 0.2543], ["C", "1a", 0, 0, 0]], "relaxed_in": "r²SCAN", "starting_structure": "a calculated one from the Materials Project"}, "values": {"replaces": "V", "heat_of_solution_from_its_element_eV": 4.3, "chemical_potential_of_the_replaced_atom_for_that_heat_from_its_element_eV": -0.28, "heat_of_solution_at_saturation_eV": 5.29, "change_of_volume_Å3_per_solute_atom": 7.7}, "ground_state": {"method": "r²SCAN", "program": "dft", "energy_above_hull_meV_per_atom": 12, "magnetic_order": "none"}, "notes_on_the_results": {"notes": ["Its heat of solution on V is 4.30 eV, counted from trigonal Te (space group P3_121). That is for the growth of the host that favours the solute most, with a chemical potential, counted from the element at 0 K, of −0.28 eV for V, in equilibrium with solid V₆C₅ from the Materials Project. The heat would be 6.07 eV on C, in the growth that favours each. So those differences needn't be site preferences. The Te prefers the site of V to that of C by 2.33 eV where the host is grown poorest in V, and the site of V to that of C by 1.48 eV where it is poorest in C. At saturation the heat on V is 5.29 eV, with chemical potentials, counted from the elements at 0 K, of −0.99 eV for Te and −0.28 eV for V, in equilibrium with solid V₆C₅ from the Materials Project and solid VTe from the Materials Project. The higher the heat at saturation, the less dissolves.", "With the Te on V, relaxing moves the nearest atoms: 3 C by 0.10 Å outwards. The Te ends 0.46 Å off the site, and as nearest neighbours has 3 C at 2.42 Å and 6 V at 2.55 to 2.90 Å. By the cell's stress and the host's bulk modulus, each atom of Te would swell the crystal by 7.7 Å³, or 72% of a mean atom's volume. For the fixed cell's strain, 0.04 eV has been taken off its energy there. For a large misfit, larger cells changed the heats by up to 0.2 eV in our three tests, and may change them by more. This state has no moments, and no run started with one on the solute.", "On C the Te would change the volume by +17.8 Å³, and has 6 V at 2.39 Å.", "No site between the atoms was calculated. Each cell was relaxed again after the Te had been pushed 0.3 Å off its place, so that no symmetry could hold it. That gained no more than 0.02 eV. A lower form may still have been missed. Zero-point motion and the entropy of vibrations are left out.", "The remaining notes are on the crystal's structure and ground state.", "The crystal lies 12 meV per atom above another structure of this formula, one built by analogy with a form of Nb₂C, in space group Pnma."]}, "run_times": {"this_property": ["Choice of a supercell: 6 s on 16 vCPUs (AMD EPYC).", "r²SCAN single point (3 atoms, 5,184 k-points): 12 s on 4 vCPUs (AMD EPYC).", "r²SCAN single point, 2 runs (3 atoms, 5,184 k-points): 14 to 15 s each on 4 vCPUs (AMD EPYC).", "r²SCAN single point, 4 runs (72 atoms): from 31 s (25 k-points, spin-polarised) to 2.0 min (6×6×6 k-mesh) on 16 vCPUs (AMD EPYC), summing to 4.6 min.", "r²SCAN relaxation in a fixed cell, 6 runs (72 atoms, 25 k-points): from 19 s (4 steps) to 2.0 min (6 steps) on 16 vCPUs (AMD EPYC), summing to 5.4 min.", "Together these used 2.7 vCPU-hours.", "Its runs, timed or not, include those on the perfect crystal, but not any shared ones behind its elements' energies and its competing phases."]}}